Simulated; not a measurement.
{"material": "amorphous SiO₂/largely crystalline HfO₂ with an oxide layer of 50% Sm and 50% Ti", "family": "dipole layers between amorphous silica and largely crystalline hafnia", "design": {"dopant": "Ti", "codopant": "Sm", "share": 50}, "added_cations_1e14_per_cm2": {"Sm": 3.63, "Ti": 3.63}, "method": "Learned potentials made this structure. NEP89 quenched the two films, and PET-MAD relaxed them, and then, with every mass set to 25 u, melted the middle of the stack at 5000 K, held it at 3200 K for 4.5 ps, cooled it to 1400 K in 9 ps and then to 100 K, and relaxed it. r²SCAN in our DFT code at 500 eV (PAW, Γ point, dipole correction) then relaxed it for up to 12 steps, towards 0.12 eV/Å. Atoms tagged 0 stayed where the potentials put them, and those tagged 2 moved as one body. The undoped stacks' and crystalline oxides' values were calculated beforehand in our DFT code, with the same PAW files. A threshold shift is the vacuum step of a blank, which is the same stack with a layer of HfO₂, less this stack's. The learned potential is poor for open 4f shells, so it melted Y in place of Sm, and only the DFT relaxation tells the two apart. There Sm is trivalent, with its 4f electrons held in the core, so their levels are left out of the gap.", "check_against_measurements": "This method missed its check: for six elements, differences between mean shifts were 0.32 V off, where 0.25 was allowed and predicting no change gives 0.44. That supports a large change's direction, and not its size. The other quantities are unchecked. No measured shift was compared for Sm. Measured with Ti alone, in other stacks: about +0.25 V for 1 nm of its oxide (Maeng et al., Applied Physics Letters 96, 082905, 2010).", "limits": "There is no silicon channel, gate metal or fixed charge, and the layer was put at the interface by hand. The potentials have no explicit long-range electrostatics. PET-MAD's energies favour large dipoles more than r²SCAN's do, so it probably exaggerates differences between layers. The slab's free faces can set its gap. The melt's height is fixed by an assumed volume for each oxide, which the added thickness mostly repeats.", "note": "This is one small glass. Its step scatters from glass to glass by 0.6 to 1.2 V, depending on the layer, so only the mean of many is a prediction. A state's shares are as our DFT code divides it among the atoms, and another division would give other shares.", "caution": "Some of these results are doubtful; see the notes after them.", "zero_of_the_shifts": "The blank only adds HfO₂ to HfO₂, which should shift nothing, yet its vacuum step lies 0.26 ± 0.05 V from that of the stack with no layer, for an unknown cause. So the zero of these shifts is unsure by about that much, and those from the blank were mostly more negative than the measured ones. This layer's mean shift is negative from the blank and positive from the stack with no layer, so the calculation doesn't show which way it moves a threshold.", "threshold_shift_of_all_cells_V": {"mean": -0.202, "standard_error": 0.065, "cells": 126, "mean_from_the_stack_with_no_layer": 0.062}, "r2SCAN": {"vacuum_step_hafnia_less_silica_eV": -2.184, "slab_gap_eV": 2.826, "highest_filled_state_shares": {"O": 0.95, "Si": 0.03, "Hf": 0.0, "Sm": 0.01, "Ti": 0.01}, "lowest_empty_state_shares": {"O": 0.19, "Si": 0.01, "Hf": 0.02, "Sm": 0.01, "Ti": 0.77}, "threshold_shift_V": 0.407, "largest_force_left_eV_per_angstrom": 0.081, "dopants": {"Sm": {"effective_coordination_number": 5.1, "oxygen_bond_angstrom": 2.326, "share_of_its_oxygens_on_Si": 0.55, "share_of_its_oxygens_on_Hf": 0.55}, "Ti": {"effective_coordination_number": 5.11, "oxygen_bond_angstrom": 1.927, "share_of_its_oxygens_on_Si": 0.25, "share_of_its_oxygens_on_Hf": 0.7}}, "Si_O_Si_bridges": 40, "oxygens_on_one_Si": 16, "O_O_bonds": 0}, "structure_from_the_learned_potentials": {"cell_angstrom": [10.5, 10.5, 30.0], "elements": "O O Si O Si Si Si O O O O Si O O O O O O O Si O Si O Si O Si Si O O Si O Si O O O O O Si O O Si O Si Si O O Si O O O O Si Si O O O Si O Si O O O O O O O O Si O Si Si O O O O O Hf O O Hf Hf Hf O O Hf O O O O O Hf O O Hf Hf Hf Hf O O O O O Hf O Hf O O O Hf O O O O O O O Hf Hf Hf Hf Hf O Hf Hf O O O O O O Hf O O Hf O O O Hf O O Hf O O O O O O Sm Ti O O Sm O O Ti O O O Ti O O Sm O Ti O Sm", "tags": "1010111001001001011010101001001001000011101110100000010011100111011000101121211111112112222112121211112112212112222211111121211111112111122111111111111111111111111111", "positions_angstrom": [[3.597, 1.355, 10.235], [4.858, 1.587, 7.867], [4.79, 6.606, 9.775], [4.294, 5.002, 6.945], [10.04, 1.354, 11.037], [2.408, 1.758, 11.272], [10.268, 9.778, 17.12], [9.667, 4.363, 6.35], [8.791, 8.791, 8.493], [1.035, 1.635, 10.449], [9.619, 6.216, 8.013], [8.195, 3.984, 6.971], [3.737, 5.608, 10.552], [8.882, 0.385, 5.398], [7.023, 5.058, 6.614], [9.184, 2.716, 10.942], [2.601, 3.229, 6.134], [2.56, 0.775, 12.528], [6.804, 3.542, 10.951], [2.325, 1.642, 6.235], [9.266, 8.92, 14.049], [7.65, 1.052, 6.244], [0.835, 0.258, 16.383], [9.894, 7.629, 8.75], [6.652, 6.187, 16.157], [5.708, 5.776, 7.202], [1.197, 8.036, 6.474], [10.005, 6.645, 12.658], [0.794, 8.129, 8.071], [0.125, 5.529, 6.919], [5.576, 7.414, 10.948], [8.999, 10.402, 8.499], [2.305, 1.253, 7.838], [0.949, 7.333, 14.65], [0.942, 1.291, 5.492], [7.701, 0.554, 7.796], [5.988, 5.991, 8.79], [3.509, 1.893, 8.744], [7.08, 8.755, 12.702], [5.716, 6.67, 13.552], [2.579, 4.935, 11.493], [0.524, 9.231, 5.621], [5.711, 7.948, 12.471], [5.984, 5.6, 14.781], [1.417, 2.671, 14.909], [8.339, 3.732, 8.567], [9.898, 7.396, 14.066], [3.242, 3.494, 8.754], [4.696, 9.592, 7.31], [5.389, 7.23, 6.541], [7.774, 2.646, 6.192], [4.857, 0.524, 6.609], [4.173, 8.086, 7.218], [8.9, 5.218, 10.706], [3.883, 7.493, 8.712], [3.593, 0.827, 5.626], [8.209, 3.811, 10.226], [2.903, 7.54, 16.29], [10.159, 6.094, 11.169], [1.544, 5.079, 7.579], [6.196, 0.616, 5.711], [10.213, 0.956, 12.564], [2.649, 3.318, 11.723], [10.153, 7.452, 10.306], [0.556, 6.672, 5.853], [9.276, 0.319, 10.031], [1.096, 5.342, 10.991], [10.387, 0.167, 5.978], [2.803, 8.039, 6.358], [2.924, 4.26, 7.349], [7.704, 9.588, 13.971], [10.269, 0.291, 7.589], [5.095, 2.725, 21.207], [8.552, 1.136, 21.788], [6.107, 4.518, 22.778], [5.182, 0.502, 17.574], [1.832, 6.264, 23.755], [2.536, 6.2, 21.887], [5.213, 3.414, 18.303], [8.441, 4.9, 16.02], [1.354, 6.315, 20.166], [3.574, 4.396, 17.767], [4.444, 5.246, 15.124], [0.539, 8.223, 20.404], [9.517, 1.015, 23.532], [5.006, 6.253, 21.387], [9.862, 2.807, 19.101], [6.105, 1.017, 22.785], [8.303, 2.765, 23.879], [3.162, 8.016, 23.716], [6.995, 6.27, 22.16], [2.563, 9.614, 18.202], [4.546, 2.403, 13.681], [1.832, 9.761, 23.758], [4.13, 8.014, 21.9], [6.996, 2.766, 22.16], [1.505, 2.845, 19.993], [8.301, 6.26, 23.875], [0.681, 1.018, 20.388], [7.285, 6.504, 19.994], [3.112, 7.936, 20.089], [8.884, 10.236, 16.438], [9.519, 4.516, 23.52], [10.052, 9.957, 18.769], [5.638, 1.781, 19.087], [3.158, 1.013, 23.706], [0.08, 2.758, 22.816], [5.574, 8.353, 17.911], [6.995, 9.767, 22.163], [8.464, 4.579, 21.721], [0.521, 4.476, 20.572], [8.301, 9.761, 23.885], [0.08, 6.263, 22.819], [0.079, 9.761, 22.828], [6.105, 8.017, 22.786], [0.792, 4.511, 24.592], [4.057, 4.498, 21.811], [4.078, 1.004, 21.87], [3.665, 7.849, 18.12], [8.949, 4.496, 19.706], [3.237, 3.621, 14.479], [8.982, 6.463, 14.981], [9.517, 8.016, 23.528], [8.986, 8.097, 19.758], [3.16, 4.517, 23.704], [9.876, 6.281, 19.438], [7.839, 9.758, 20.324], [2.613, 9.82, 21.866], [7.904, 0.708, 13.885], [3.084, 4.375, 19.874], [1.711, 9.827, 19.979], [5.088, 9.767, 21.288], [0.792, 1.016, 24.602], [8.943, 1.091, 19.757], [8.536, 7.856, 21.79], [7.469, 0.934, 18.37], [7.865, 4.974, 17.987], [1.831, 2.762, 23.753], [0.791, 8.01, 24.6], [3.48, 1.175, 19.869], [6.884, 9.792, 17.163], [2.106, 4.939, 15.994], [9.495, 3.132, 15.771], [2.587, 2.751, 21.877], [6.743, 9.298, 15.249], [0.178, 8.185, 17.077], [3.724, 2.924, 16.295], [10.014, 1.105, 14.657], [1.118, 6.725, 16.548], [6.988, 4.344, 14.474], [3.79, 10.347, 14.997], [3.252, 7.186, 14.204], [4.797, 6.04, 18.195], [7.429, 2.708, 20.14], [0.774, 3.631, 16.396], [2.805, 5.37, 13.056], [2.064, 6.289, 18.273], [1.759, 3.077, 17.948], [6.64, 6.606, 18.15], [4.309, 8.677, 12.91], [5.65, 0.506, 12.376], [3.103, 0.793, 16.715], [7.947, 8.065, 17.986], [4.165, 0.284, 13.288], [10.363, 5.274, 16.842], [6.591, 2.356, 12.788]]}, "structure_after_r2SCAN": {"cell_angstrom": [10.5, 10.5, 30.0], "elements": "O O Si O Si Si Si O O O O Si O O O O O O O Si O Si O Si O Si Si O O Si O Si O O O O O Si O O Si O Si Si O O Si O O O O Si Si O O O Si O Si O O O O O O O O Si O Si Si O O O O O Hf O O Hf Hf Hf O O Hf O O O O O Hf O O Hf Hf Hf Hf O O O O O Hf O Hf O O O Hf O O O O O O O Hf Hf Hf Hf Hf O Hf Hf O O O O O O Hf O O Hf O O O Hf O O Hf O O O O O O Sm Ti O O Sm O O Ti O O O Ti O O Sm O Ti O Sm", "tags": "1010111001001001011010101001001001000011101110100000010011100111011000101121211111112112222112121211112112212112222211111121211111112111122111111111111111111111111111", "positions_angstrom": [[3.515, 1.366, 10.239], [4.858, 1.587, 7.867], [4.81, 6.621, 9.764], [4.294, 5.002, 6.945], [9.974, 1.41, 11.022], [2.344, 1.858, 11.258], [10.231, 9.777, 17.132], [9.667, 4.363, 6.35], [8.791, 8.791, 8.493], [0.943, 1.871, 10.46], [9.619, 6.216, 8.013], [8.195, 3.984, 6.971], [3.757, 5.646, 10.563], [8.882, 0.385, 5.398], [7.023, 5.058, 6.614], [8.935, 2.665, 11.019], [2.601, 3.229, 6.134], [2.488, 0.864, 12.508], [6.694, 3.743, 10.86], [2.325, 1.642, 6.235], [9.238, 8.962, 14.038], [7.65, 1.052, 6.244], [0.812, 0.236, 16.404], [9.894, 7.629, 8.75], [6.652, 6.281, 16.154], [5.708, 5.776, 7.202], [1.197, 8.036, 6.474], [9.953, 6.666, 12.667], [0.794, 8.129, 8.071], [0.125, 5.529, 6.919], [5.637, 7.437, 10.897], [8.999, 10.402, 8.499], [2.305, 1.253, 7.838], [0.912, 7.415, 14.655], [0.942, 1.291, 5.492], [7.701, 0.554, 7.796], [5.988, 5.991, 8.79], [3.509, 1.893, 8.744], [7.094, 8.872, 12.626], [5.752, 6.819, 13.538], [2.599, 5.006, 11.51], [0.524, 9.231, 5.621], [5.74, 8.045, 12.387], [5.992, 5.729, 14.758], [1.488, 2.691, 14.954], [8.339, 3.732, 8.567], [9.872, 7.445, 14.062], [3.242, 3.494, 8.754], [4.696, 9.592, 7.31], [5.389, 7.23, 6.541], [7.774, 2.646, 6.192], [4.857, 0.524, 6.609], [4.173, 8.086, 7.218], [8.952, 5.196, 10.702], [3.883, 7.493, 8.712], [3.593, 0.827, 5.626], [8.144, 3.868, 10.2], [2.847, 7.604, 16.322], [10.164, 6.121, 11.179], [1.544, 5.079, 7.579], [6.196, 0.616, 5.711], [10.201, 0.939, 12.508], [2.688, 3.389, 11.739], [10.153, 7.47, 10.31], [0.556, 6.672, 5.853], [9.292, 0.342, 10.012], [1.109, 5.393, 11.018], [10.387, 0.167, 5.978], [2.803, 8.039, 6.358], [2.924, 4.26, 7.349], [7.685, 9.637, 13.945], [10.269, 0.291, 7.589], [5.076, 2.757, 21.19], [8.528, 1.174, 21.767], [6.081, 4.555, 22.753], [5.181, 0.558, 17.535], [1.806, 6.301, 23.73], [2.514, 6.233, 21.872], [5.194, 3.443, 18.344], [8.432, 4.955, 16.026], [1.33, 6.348, 20.152], [3.588, 4.464, 17.778], [4.452, 5.372, 15.081], [0.521, 8.264, 20.396], [9.491, 1.052, 23.508], [4.981, 6.289, 21.371], [9.857, 2.834, 19.056], [6.079, 1.054, 22.76], [8.277, 2.802, 23.854], [3.135, 8.053, 23.691], [6.969, 6.307, 22.135], [2.574, 9.667, 18.203], [4.486, 2.391, 13.738], [1.806, 9.798, 23.733], [4.107, 8.051, 21.884], [6.969, 2.803, 22.135], [1.506, 2.861, 19.965], [8.275, 6.297, 23.85], [0.656, 1.054, 20.384], [7.26, 6.551, 19.982], [3.085, 7.966, 20.082], [8.854, 10.238, 16.441], [9.493, 4.553, 23.495], [10.029, 9.996, 18.769], [5.635, 1.797, 19.069], [3.131, 1.05, 23.681], [0.054, 2.794, 22.792], [5.55, 8.406, 17.9], [6.969, 9.804, 22.138], [8.443, 4.612, 21.694], [0.51, 4.493, 20.543], [8.274, 9.798, 23.861], [0.053, 6.3, 22.794], [0.053, 9.798, 22.803], [6.078, 8.054, 22.762], [0.766, 4.548, 24.568], [4.033, 4.536, 21.793], [4.046, 1.044, 21.853], [3.642, 7.902, 18.12], [8.947, 4.525, 19.681], [3.245, 3.74, 14.466], [8.988, 6.519, 15.011], [9.491, 8.053, 23.504], [8.974, 8.134, 19.747], [3.133, 4.554, 23.68], [9.854, 6.316, 19.453], [7.814, 9.798, 20.311], [2.592, 9.853, 21.852], [7.871, 0.751, 13.886], [3.075, 4.412, 19.871], [1.699, 9.869, 19.961], [5.063, 9.808, 21.255], [0.766, 1.053, 24.577], [8.931, 1.136, 19.735], [8.51, 7.897, 21.773], [7.462, 0.96, 18.349], [7.846, 5.014, 17.98], [1.805, 2.8, 23.728], [0.765, 8.047, 24.575], [3.421, 1.224, 19.866], [6.864, 9.826, 17.131], [2.067, 5.005, 15.95], [9.508, 3.218, 15.724], [2.565, 2.788, 21.864], [6.713, 9.319, 15.213], [0.127, 8.19, 17.119], [3.795, 3.08, 16.274], [10.022, 1.139, 14.647], [1.092, 6.762, 16.529], [6.985, 4.464, 14.451], [3.717, 10.215, 14.874], [3.27, 7.427, 14.175], [4.789, 6.094, 18.176], [7.423, 2.74, 20.12], [0.776, 3.694, 16.392], [2.811, 5.458, 13.064], [2.048, 6.315, 18.265], [1.778, 3.117, 17.917], [6.624, 6.667, 18.134], [4.344, 8.807, 12.728], [5.601, 0.619, 12.268], [3.085, 0.863, 16.601], [7.923, 8.114, 17.984], [4.135, 0.401, 13.214], [10.346, 5.304, 16.889], [6.621, 2.471, 12.716]]}, "notes_on_the_results": {"known_limit": "Where our DFT code holds a lanthanide's 4f shell in the core, it uses pslibrary's PAW files with an added f projector. That projector was set by agreement with VASP, so a repeat in VASP isn't wholly independent. "}, "run_times": ["melt and quench of 2 cells with the learned potential PET-MAD, 64 runs (166 atoms): 2,433 to 7,972 s each on 4 vCPUs (AMD EPYC, Intel Xeon).", "r²SCAN relaxation in our DFT code, 128 runs (166 atoms): 126 to 1,040 s each on 16 vCPUs (AMD EPYC, Intel Xeon).", "HSE06 single point in our DFT code, 4 runs (166 atoms): 474 to 921 s each on 16 vCPUs (AMD EPYC)."]}